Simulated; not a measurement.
{"series": "Crystals in P-3m1 with 1+2 Al and 2 X in the primitive cell: Hall coefficients", "what_changes": "the element X, and at times its site or the structure's type", "about": "These values are gathered from the members' own records, and the series may have further members that aren't given here. A pair of members is compared in the methods that have both. The methods disagree on it if two put it in opposite orders, each by more than any stated margin, and it's otherwise too close to tell if one is within that margin. Signs are counted likewise. A percentage is null where the mean size is within the margin. Agreement between methods doesn't show that they're right.", "quantities": [{"quantity": "the mean weak-field Hall coefficient at 295 K, for equal mean free paths, in 1e-10 m³/C", "methods_and_checks": ["Plane-wave PAW DFT, on perfect crystals at zero pressure, some of which may really be disordered, or stable only at another pressure or temperature. The main method is r²SCAN. Every method takes the main one's 0 K lattice. The transport is semiclassical, and the scattering isn't calculated: all states are assumed to have equal paths. The mean is a third of the Hall tensor's trace, and is negative for electrons. Our Hall coefficients missed their lab check, which was fixed beforehand for equal paths. In 15 nonmagnetic compounds at room temperature, two of them silicides and none an aluminide, the main method's differed from the measured ones by a median 59%, with one sign wrong, and 5 of 14 elements' signs were wrong too. For equal times the compounds' differed by 57%, with no sign wrong. With the phonons' own scattering they differed by 39%, with no sign wrong, in the 14 that gave a value. Most of the measurements are of films or were read off figures, and three doubtful ones were left out. Other studies of three of our worst misses, which we looked for only afterwards, differ from those used by up to tenfold and lie nearer to ours, so these figures may overstate our errors up to twofold."], "members": [{"member": "Ni2Al3 (P-3m1)", "note": "In HSE06 the program warned of a possible lower state, with a gap or unpaired spins, though true metals can get that warning too. None was searched for.", "r²SCAN": 2.78, "PBEsol": 2.17, "LAK": 3.36, "HSE06": 2.26}, {"member": "Cu2Al3 (P-3m1)", "r²SCAN": 2.74, "PBEsol": 1.86, "LAK": 2.88, "HSE06": 2.55}, {"member": "Pd2Al3 (P-3m1)", "note": "In HSE06 the program warned of a possible lower state, with a gap or unpaired spins, though true metals can get that warning too. None was searched for.", "r²SCAN": 2.39, "PBEsol": 2.21, "LAK": 2.57, "HSE06": 2.29, "r²SCAN with spin–orbit coupling": 2.39}, {"member": "Pt2Al3 (P-3m1)", "note": "In HSE06 the program warned of a possible lower state, with a gap or unpaired spins, though true metals can get that warning too. None was searched for.", "r²SCAN": 4.36, "PBEsol": 4.36, "LAK": 4.37, "HSE06": 4.35, "r²SCAN with spin–orbit coupling": 4.42}], "agreement": {"margin": 0.05, "all methods": {"on_each_member's_sign": {"agree": 4, "disagree": 0}, "on_each_pair's_order": {"agree": 3, "disagree": 2, "too_close_to_tell": 1}}, "PBEsol against r²SCAN": {"on_each_member's_sign": {"agree": 4, "disagree": 0}, "on_each_pair's_order": {"agree": 3, "disagree": 1, "too_close_to_tell": 2}, "mean_difference": -0.418, "mean_absolute_difference_as_percent_of_the_mean_size": 13.6, "mean_absolute_difference_in_changes_between_members_as_percent_of_their_mean_size": 51.6}, "LAK against r²SCAN": {"on_each_member's_sign": {"agree": 4, "disagree": 0}, "on_each_pair's_order": {"agree": 5, "disagree": 0, "too_close_to_tell": 1}, "mean_difference": 0.227, "mean_absolute_difference_as_percent_of_the_mean_size": 7.4, "mean_absolute_difference_in_changes_between_members_as_percent_of_their_mean_size": 29.4}, "HSE06 against r²SCAN": {"on_each_member's_sign": {"agree": 4, "disagree": 0}, "on_each_pair's_order": {"agree": 4, "disagree": 0, "too_close_to_tell": 2}, "mean_difference": -0.205, "mean_absolute_difference_as_percent_of_the_mean_size": 6.7, "mean_absolute_difference_in_changes_between_members_as_percent_of_their_mean_size": 27.2}, "r²SCAN with spin–orbit coupling against r²SCAN": {"on_each_member's_sign": {"agree": 2, "disagree": 0}, "on_each_pair's_order": {"agree": 1, "disagree": 0}, "mean_difference": 0.03, "mean_absolute_difference_as_percent_of_the_mean_size": 0.9, "mean_absolute_difference_in_changes_between_members_as_percent_of_their_mean_size": 3.0}}}, {"quantity": "the mean weak-field Hall coefficient at 295 K, for equal relaxation times, in 1e-10 m³/C", "methods_and_checks": ["Plane-wave PAW DFT, on perfect crystals at zero pressure, some of which may really be disordered, or stable only at another pressure or temperature. The main method is r²SCAN. Every method takes the main one's 0 K lattice. The transport is semiclassical, and the scattering isn't calculated: all states are assumed to have equal times. The mean is a third of the Hall tensor's trace, and is negative for electrons. Our Hall coefficients missed their lab check, which was fixed beforehand for equal paths. In 15 nonmagnetic compounds at room temperature, two of them silicides and none an aluminide, the main method's differed from the measured ones by a median 59%, with one sign wrong, and 5 of 14 elements' signs were wrong too. For equal times the compounds' differed by 57%, with no sign wrong. With the phonons' own scattering they differed by 39%, with no sign wrong, in the 14 that gave a value. Most of the measurements are of films or were read off figures, and three doubtful ones were left out. Other studies of three of our worst misses, which we looked for only afterwards, differ from those used by up to tenfold and lie nearer to ours, so these figures may overstate our errors up to twofold."], "members": [{"member": "Ni2Al3 (P-3m1)", "note": "In HSE06 the program warned of a possible lower state, with a gap or unpaired spins, though true metals can get that warning too. None was searched for.", "r²SCAN": 3.31, "PBEsol": 3.02, "LAK": 3.42, "HSE06": 2.87}, {"member": "Cu2Al3 (P-3m1)", "r²SCAN": 1.96, "PBEsol": 1.78, "LAK": 2.08, "HSE06": 1.89}, {"member": "Pd2Al3 (P-3m1)", "note": "In HSE06 the program warned of a possible lower state, with a gap or unpaired spins, though true metals can get that warning too. None was searched for.", "r²SCAN": 3.26, "PBEsol": 3.0, "LAK": 3.41, "HSE06": 3.02, "r²SCAN with spin–orbit coupling": 3.22}, {"member": "Pt2Al3 (P-3m1)", "note": "In HSE06 the program warned of a possible lower state, with a gap or unpaired spins, though true metals can get that warning too. None was searched for.", "r²SCAN": 4.68, "PBEsol": 4.63, "LAK": 4.75, "HSE06": 4.54, "r²SCAN with spin–orbit coupling": 4.56}], "agreement": {"margin": 0.05, "all methods": {"on_each_member's_sign": {"agree": 4, "disagree": 0}, "on_each_pair's_order": {"agree": 5, "disagree": 0, "too_close_to_tell": 1}}, "PBEsol against r²SCAN": {"on_each_member's_sign": {"agree": 4, "disagree": 0}, "on_each_pair's_order": {"agree": 5, "disagree": 0, "too_close_to_tell": 1}, "mean_difference": -0.195, "mean_absolute_difference_as_percent_of_the_mean_size": 5.9, "mean_absolute_difference_in_changes_between_members_as_percent_of_their_mean_size": 9.7}, "LAK against r²SCAN": {"on_each_member's_sign": {"agree": 4, "disagree": 0}, "on_each_pair's_order": {"agree": 5, "disagree": 0, "too_close_to_tell": 1}, "mean_difference": 0.113, "mean_absolute_difference_as_percent_of_the_mean_size": 3.4, "mean_absolute_difference_in_changes_between_members_as_percent_of_their_mean_size": 3.0}, "HSE06 against r²SCAN": {"on_each_member's_sign": {"agree": 4, "disagree": 0}, "on_each_pair's_order": {"agree": 5, "disagree": 0, "too_close_to_tell": 1}, "mean_difference": -0.222, "mean_absolute_difference_as_percent_of_the_mean_size": 6.7, "mean_absolute_difference_in_changes_between_members_as_percent_of_their_mean_size": 14.7}, "r²SCAN with spin–orbit coupling against r²SCAN": {"on_each_member's_sign": {"agree": 2, "disagree": 0}, "on_each_pair's_order": {"agree": 1, "disagree": 0}, "mean_difference": -0.08, "mean_absolute_difference_as_percent_of_the_mean_size": 2.0, "mean_absolute_difference_in_changes_between_members_as_percent_of_their_mean_size": 5.6}}}, {"quantity": "the mean weak-field Hall coefficient at 295 K, for the phonons' own scattering, in 1e-10 m³/C", "methods_and_checks": ["Plane-wave PAW DFT, on perfect crystals at zero pressure, some of which may really be disordered, or stable only at another pressure or temperature. The main method is r²SCAN. The linearised Boltzmann equation was solved at 295 K, at each functional's own 0 K lattice and without spin–orbit coupling, with harmonic phonons and their couplings from density-functional perturbation theory. It leaves out thermal expansion, anharmonicity, defects and all other scattering. The mean is a third of the Hall tensor's trace, and is negative for electrons. Our Hall coefficients missed their lab check, which was fixed beforehand for equal paths. In 15 nonmagnetic compounds at room temperature, two of them silicides and none an aluminide, the main method's differed from the measured ones by a median 59%, with one sign wrong, and 5 of 14 elements' signs were wrong too. For equal times the compounds' differed by 57%, with no sign wrong. With the phonons' own scattering they differed by 39%, with no sign wrong, in the 14 that gave a value. Most of the measurements are of films or were read off figures, and three doubtful ones were left out. Other studies of three of our worst misses, which we looked for only afterwards, differ from those used by up to tenfold and lie nearer to ours, so these figures may overstate our errors up to twofold."], "members": [{"member": "Ni2Al3 (P-3m1)", "note": "In HSE06 the program warned of a possible lower state, with a gap or unpaired spins, though true metals can get that warning too. None was searched for.", "r²SCAN": 2.92}, {"member": "Cu2Al3 (P-3m1)", "r²SCAN": 2.48}, {"member": "Pd2Al3 (P-3m1)", "note": "In HSE06 the program warned of a possible lower state, with a gap or unpaired spins, though true metals can get that warning too. None was searched for.", "r²SCAN": 3.03}, {"member": "Pt2Al3 (P-3m1)", "note": "In HSE06 the program warned of a possible lower state, with a gap or unpaired spins, though true metals can get that warning too. None was searched for.", "r²SCAN": 4.99}]}, {"quantity": "the transverse magnetoresistance at 295 K, in 10 T and for a path of 10 nm, in %", "methods_and_checks": ["Plane-wave PAW DFT, on perfect crystals at zero pressure, some of which may really be disordered, or stable only at another pressure or temperature. The main method is r²SCAN. Every method takes the main one's 0 K lattice. The transport is semiclassical, and the scattering isn't calculated: all states are assumed to have equal paths. It's a mean over three axes at right angles, and has no lab check."], "members": [{"member": "Ni2Al3 (P-3m1)", "note": "In HSE06 the program warned of a possible lower state, with a gap or unpaired spins, though true metals can get that warning too. None was searched for.", "r²SCAN": 0.69, "PBEsol": 0.74, "LAK": 0.63, "HSE06": 0.78}, {"member": "Cu2Al3 (P-3m1)", "r²SCAN": 0.92, "PBEsol": 1.1, "LAK": 0.89, "HSE06": 0.99}, {"member": "Pd2Al3 (P-3m1)", "note": "In HSE06 the program warned of a possible lower state, with a gap or unpaired spins, though true metals can get that warning too. None was searched for.", "r²SCAN": 0.87, "PBEsol": 0.92, "LAK": 0.87, "HSE06": 0.91, "r²SCAN with spin–orbit coupling": 0.72}, {"member": "Pt2Al3 (P-3m1)", "note": "In HSE06 the program warned of a possible lower state, with a gap or unpaired spins, though true metals can get that warning too. None was searched for.", "r²SCAN": 0.52, "PBEsol": 0.57, "LAK": 0.5, "HSE06": 0.52, "r²SCAN with spin–orbit coupling": 0.35}], "agreement": {"margin": 0.01, "all methods": {"on_each_member's_sign": {"agree": 4, "disagree": 0}, "on_each_pair's_order": {"agree": 6, "disagree": 0}}, "PBEsol against r²SCAN": {"on_each_member's_sign": {"agree": 4, "disagree": 0}, "on_each_pair's_order": {"agree": 6, "disagree": 0}, "mean_difference": 0.0825, "mean_absolute_difference_as_percent_of_the_mean_size": 11.0, "mean_absolute_difference_in_changes_between_members_as_percent_of_their_mean_size": 28.3}, "LAK against r²SCAN": {"on_each_member's_sign": {"agree": 4, "disagree": 0}, "on_each_pair's_order": {"agree": 6, "disagree": 0}, "mean_difference": -0.0275, "mean_absolute_difference_as_percent_of_the_mean_size": 3.7, "mean_absolute_difference_in_changes_between_members_as_percent_of_their_mean_size": 13.8}, "HSE06 against r²SCAN": {"on_each_member's_sign": {"agree": 4, "disagree": 0}, "on_each_pair's_order": {"agree": 6, "disagree": 0}, "mean_difference": 0.05, "mean_absolute_difference_as_percent_of_the_mean_size": 6.7, "mean_absolute_difference_in_changes_between_members_as_percent_of_their_mean_size": 21.7}, "r²SCAN with spin–orbit coupling against r²SCAN": {"on_each_member's_sign": {"agree": 2, "disagree": 0}, "on_each_pair's_order": {"agree": 1, "disagree": 0}, "mean_difference": -0.16, "mean_absolute_difference_as_percent_of_the_mean_size": 23.0, "mean_absolute_difference_in_changes_between_members_as_percent_of_their_mean_size": 5.7}}}]}